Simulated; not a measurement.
{"formula": "Co2SiO4", "space_group": "Pnma", "property": "relaxed structure and ground state", "method": {"name": "r²SCAN+rVV10", "program": "dft", "in_general": "The crystal is relaxed with density functional theory in a plane-wave PAW code, using r²SCAN+rVV10, with spin. That is r²SCAN, a meta-GGA functional, with the nonlocal rVV10 term for dispersion forces. DFT starts from a learned potential's guess (PET-MAD or PET-OMat) where that lies near the starting structure, and from the starting structure too where the guess goes far. A few collinear magnetic orders are tried wherever a moment survives, and the relaxation keeps the starting symmetry unless such an order lowers it. All this is at 0 K, for perfectly ordered crystals, without zero-point energy, spin–orbit coupling or a Hubbard U."}, "caution": "Some of these results are doubtful; see the notes after them.", "values": {"volume_Å3_per_atom": 10.34, "density_g_per_cm3": 4.82, "formation_energy_eV_per_atom": -1.958, "cohesive_energy_eV_per_atom": 5.7, "band_gap_eV": 1.29, "least_direct_gap_eV": 1.31, "magnetic_order": "antiferromagnetic", "net_spin_moment_μB_per_formula_unit": 0.0, "largest_atomic_spin_moment_μB": 2.57}, "structure": {"cell": {"a": 10.184, "b": 5.952, "c": 4.776}, "sites": [["Co", "4a", 0, 0, 0], ["Co", "4c", 0.2253, 0.25, 0.4929], ["Si", "4c", 0.4052, 0.25, 0.9282], ["O", "4c", 0.0532, 0.25, 0.7137], ["O", "4c", 0.408, 0.25, 0.2681], ["O", "8d", 0.1644, 0.5315, 0.2804]], "relaxed_in": "r²SCAN+rVV10", "starting_structure": "a measured one from the Crystallography Open Database", "before_relaxation": {"space_group": "Pnma", "cell": {"a": 10.3, "b": 6.003, "c": 4.782}, "sites": [["Co", "4a", 0, 0, 0], ["Co", "4c", 0.2235, 0.25, 0.4914], ["Si", "4c", 0.4051, 0.25, 0.9282], ["O", "4c", 0.0513, 0.25, 0.7156], ["O", "4c", 0.408, 0.25, 0.2671], ["O", "8d", 0.1642, 0.5336, 0.2817]]}}, "measured": ["Measured at 300 K: a = 10.300 Å, b = 6.003 Å and c = 4.782 Å (Sazonov et al., Acta Crystallographica B, 2008; COD 2104226). The relaxed volume is 2.1% smaller. In the measured cell, the relaxed fractional coordinates put every atom within 0.03 Å of its measured place."], "notes_on_the_results": {"notes": ["Relaxed Co₂SiO₄: space group Pnma, 28 atoms in the primitive cell, 10.34 Å³ per atom, 4.82 g/cm³", "Neighbours: Co1 has 6 O (2 at 2.08, 2 at 2.09 and 2 at 2.15 Å) [CoO₆ octahedron, angles 75 to 105°]. Co2 has 6 O at 2.04 to 2.20 Å [CoO₆ octahedron, angles 72 to 109°]. Si has 4 O (1 at 1.62, 2 at 1.64 and 1 at 1.65 Å) [SiO₄ tetrahedron, angles 103 to 116°]. O1 has 1 Si at 1.65 Å and 3 Co (1 at 2.04 and 2 at 2.09 Å). O2 has 1 Si at 1.62 Å and 3 Co (2 at 2.08 and 1 at 2.15 Å). O3 has 1 Si at 1.64 Å and 3 Co (1 at 2.05, 1 at 2.15 and 1 at 2.20 Å). The shortest Co–Si distance is 2.71 Å, Co–Co 2.98 Å and Si–Si 3.61 Å.", "Formation energy: −1.958 eV per atom, from ferromagnetic fcc Co (space group Fm-3m, lower in r²SCAN+rVV10 than its usual form), Si (space group Fd-3m) and O₂ molecules.", "Magnetism: antiferromagnetic, with no net moment. Spins are opposed in half of the Co1–Co1 pairs at 2.98 Å and in 1/4 of the Co1–Co2 pairs at 3.17 Å. The moments within atomic spheres, whose radii are about 0.4 of each atom's shortest bond and so grow with it, are Co1 ±2.55; Co2 ±2.56; O1 ±0.11 and ±0.04; O2 ±0.11 and ±0.03; O3 ±0.11 and ±0.03 μB.", "This is the lowest state found from 40 collinear starts. On the structure to which parallel spins first relaxed, rougher runs with fewer k-points give the states these energies in meV per Co, by the share of pairs that are opposed: this order (half of Co1–Co1 at 2.95 Å, 1/4 of Co1–Co2 at 3.20 Å, 1/4 at 3.67 Å and half of Co2–Co2 at 3.83 Å), −43; none of Co1–Co1 at 2.95 Å, half of Co1–Co2 at 3.20 Å, none at 3.67 Å and half of Co2–Co2 at 3.83 Å, −42; none of Co1–Co1 at 2.95 Å, 1/4 of Co1–Co2 at 3.20 Å, 3/4 at 3.67 Å and half of Co2–Co2 at 3.83 Å, −42; all of Co1–Co1 at 2.95 Å, half of Co1–Co2 at 3.20 Å, half at 3.67 Å and all of Co2–Co2 at 3.83 Å, −36; parallel, 0. With each relaxed and with the full k-points, this state lies 12.2 meV per Co below parallel spins. The list leaves out further states, from −42 up.", "Parallel spins gain 43 meV per Co by a distortion that changes the crystal's symmetry, to which an opposed order led, and the comparison allows for that.", "This order shifts atoms by up to 0.01 Å, which is averaged out in the structure above. Before that averaging, half of Co2 has 6 O at 2.04 to 2.20 Å and half has 6 O at 2.04 to 2.22 Å; Co1 has 6 O at 2.07 to 2.16 Å.", "The list is from before parallel spins gained 43 meV per Co, so its differences hold much of that gain, and aren't couplings of the spins.", "Band gap (r²SCAN+rVV10): 1.29 eV, indirect. The least direct gap is 1.31 eV. That is in the zone of the magnetic cell, which is twice as large as the crystal's primitive cell and folds its bands."]}, "run_times": {"this_calculation": ["The learned potential PET-OMat, first guess at the structure, which DFT may not use (28 atoms): 12 s on 4 vCPUs (Intel Xeon).", "r²SCAN+rVV10 single point, 54 runs (spin-polarised): from 22 s (28 atoms, 48 k-points, light settings) to 15 min (56 atoms, 32 k-points, light settings) on 16 vCPUs, summing to 2.4 h.", "r²SCAN+rVV10 single point (28 atoms, 48 k-points, light settings): 26 s on 4 vCPUs (AMD EPYC).", "r²SCAN+rVV10 single point, 2 runs (56 atoms, spin-polarised): 10 min (32 k-points, light settings) and 12 min (64 k-points) on 32 vCPUs.", "r²SCAN+rVV10 relaxation, 11 runs (spin-polarised): from 1.7 min (28 atoms, 36 k-points, 7 steps) to 22 min (56 atoms, 16 k-points, 10 steps) on 16 vCPUs, summing to 91 min.", "r²SCAN+rVV10 relaxation, 4 runs (spin-polarised): from 12 min (56 atoms, 16 k-points, 8 steps) to 25 min (56 atoms, 64 k-points, 2 steps) on 32 vCPUs, summing to 68 min.", "r²SCAN+rVV10 single point, with its SCF unconverged, 2 runs (spin-polarised, light settings): 3.9 min (28 atoms, 48 k-points) and 9.0 min (56 atoms, 32 k-points) on 16 vCPUs.", "r²SCAN+rVV10 relaxation, with its SCF unconverged, 5 runs (spin-polarised): from 84 s (28 atoms, 36 k-points) to 6.0 min (56 atoms, 64 k-points) on 16 vCPUs, summing to 18 min.", "r²SCAN+rVV10 single point with band energies, 2 runs (56 atoms, 64 k-points, spin-polarised): 7.2 min (bands at 43 k-points) and 7.8 min (bands at 54 k-points) on 16 vCPUs (AMD EPYC).", "Together these used 123 vCPU-hours."]}}